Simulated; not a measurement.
{"formula": "MgTi3S6", "space_group": "P-3m1", "property": "optical response and colour of a metal", "method": {"name": "r²SCAN+rVV10", "program": "dft", "known_error": "In our tests on 21 metals, its reflectance near 633 nm missed the measured one by 4 percentage points in the median, but by 19 to 28 in copper, TiN and AuAl₂, and in an earlier test by 38 in VN."}, "notes": ["The spectrum is that of independent particles, without local fields or spin–orbit coupling. The free electrons' damping isn't calculated, but taken as 0.1 eV. The transitions between bands are smeared by 0.1 eV, and their lifetimes, which would smooth peaks and dips, are left out.", "A reflectance is a flat surface's at normal incidence, and the colour is that of its mirror reflection in daylight. They and ε are means over polarisations. The film is free-standing and has that mean ε, and the sunlight is AM1.5G. The sphere is far smaller than the wavelength, and a value for a range is a mean over photon energy. The dip is the lowest clear local minimum from 390 to 750 nm, and its place is only rough.", "These are the figures of the magnetic order that is given, and can change much with that order. The plasma energy and colour can be far off if the moments are false. Local fields would change ε most for light polarised perpendicular to its layers.", "The remaining notes are on the crystal's structure and ground state.", "Without a U, r²SCAN+rVV10 can turn an insulating sulfide or selenide with moments into a metal, as r²SCAN did GaV₄S₈ in our tests, though most such metals had no gap in HSE06 either.", "r²SCAN+rVV10 can give a metal moments that are too large, or that the real one lacks, and can choose the wrong order."], "caution": "Some of these results are doubtful; see the notes after them.", "structure": {"cell": {"a": 3.481, "c": 17.582}, "sites": [["Mg", "1a", 0, 0, 0], ["Ti", "1b", 0, 0, 0.5], ["Ti", "2c", 0, 0, 0.182], ["S", "2d", "1/3", "2/3", 0.0886], ["S", "2d", "1/3", "2/3", 0.4215], ["S", "2d", "1/3", "2/3", 0.7454]], "relaxed_in": "r²SCAN+rVV10", "starting_structure": "a calculated one from the Materials Project"}, "values": {"unscreened_plasma_energy_of_free_electrons_eV": null, "polarisation_of_plasmon_and_onset": "none, as they are those of the mean ε", "lowest_plasmon_eV": null, "interband_onset_eV": null, "reflectance_percent": {"450 nm": 29, "550 nm": 29, "633 nm": 30, "650 nm": 29}, "permittivity_at_633_nm": {"ε1": 9.8, "ε2": 5.2}, "dip_in_reflectance": {"wavelength_nm": 520, "reflectance_percent": 27}, "interband_ε2": {"0.5 eV": 14, "0.75 eV": 10, "1 eV": 6.5, "1.25 eV": 4.4, "1.5 eV": 3.7, "2 eV": 5.8, "3 eV": 7.4, "5 eV": 8.6}, "colour_CIELAB": {"L*": 62, "a*": 4, "b*": 1, "C*": 4}, "sunlight_absorbed_by_an_opaque_piece_percent": 70, "daylight_through_a_10_nm_film_percent": 51, "width_of_hyperbolic_range_eV": 0.0, "absorption_of_a_small_sphere_in_water_um2_per_um3": {"400 to 700 nm": 8.2, "700 to 1350 nm": 5.4}, "mean_interband_ε2_from_800_to_2500_nm": 7.5}, "ground_state": {"method": "r²SCAN+rVV10", "program": "dft", "energy_above_hull_meV_per_atom": 99, "magnetic_order": "ferromagnetic", "kind_of_order_is_decided_in_this_method": false}, "notes_on_the_results": {"notes": ["In this method it is a semimetal, whose few free carriers depend on how the Fermi level is smeared. Their plasma energy comes out about 1.4 eV (1.7 across c and 0.1 along c), which is too rough to count as a value, and the plasmon gets none either.", "Up to 8 eV, the mean ε₂ of the transitions between bands has local peaks of 7.7 at 2.2 eV, 10 at 3.2 eV and 9.6 at 5.2 eV. It is already over 1 at 0.3 eV, the lowest energy that is looked at, so no onset is given.", "At 633 nm, depending on the polarisation, it reflects 33% across c and 24% along c, a contrast of 9 points.", "Between 0.5 and 5 eV, a small sphere of it in water absorbs with its most prominent peak at 2.24 eV, where its cross-section for each volume is 11 μm² per μm³ and ε is 6.1 + 7.7i for the polarisation that absorbs most. By 5 eV that cross-section has risen further, to 38. The sphere's plasmon needs ε₁ near −3.5 and a small ε₂.", "From 5.26 eV to 5.67 eV, ε₁ is negative for one polarisation and positive for another, and that is the widest of several such stretches. But to count as hyperbolic it has to be larger in size than ε₂ in both, and no such range is 0.05 eV wide. Within that stretch it comes nearest at 5.55 eV, where ε is −1.0 + 6.9i across c and 1.6 + 11i along c.", "The remaining notes are on the crystal's structure and ground state.", "The crystal's relaxation moved far from the starting structure.", "Learned potentials relaxed some other structures of this formula and put them higher, and DFT didn't calculate them, so one may still be lower.", "The magnetic order is undecided, since the lowest states are too close to rank with confidence."]}, "run_times": {"this_property": ["r²SCAN+rVV10 single point with independent-particle optics (10 atoms, 768 k-points, 114 bands, k·p interpolation between the k-points, spin-polarised): 52 s on 16 vCPUs (Intel Xeon)."]}}